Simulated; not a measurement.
{"material": "amorphous ZrO₂", "defect": "interstitial Al", "method": "These results are calculated by density functional theory, in the hybrid HSE06 unless a key names another functional. The film is modelled by 6 periodic cells, with no surface, which were chosen from 12 for a low energy and a wide gap. First the learned potential PET-MAD-S 1.6 quenched them from the melt at about 70 K/ps, with springs to keep hot anions from pairing. r²SCAN then aged each by keeping whichever of over 100 local disturbances lowered it, and r²SCAN+rVV10 relaxed it to zero stress. Plain r²SCAN then relaxed its atoms once more. Each site is a random hollow of a cell. The film only relaxes about the defect, and isn't melted or annealed with it, so an impurity that was there during growth may be bonded otherwise. The search can move the defect by a bond or more, and to another place at each charge. Our plane-wave PAW DFT code relaxed each charge at fixed volume and spin, first in r²SCAN (500 eV) from distorted starts and from the neighbouring charges' structures, and then in HSE06 (450 eV) from the best of those, at Γ. Spin–orbit coupling and zero-point motion are left out. Charged cells have Kumagai and Oba's correction, and vertical levels that of Gake et al., both in our own code, with the film's dielectric constants from perturbation theory in r²SCAN, at Γ in one to three of its cells.", "known_error": "In our tests, mostly on vacancies, H and main-group guests in oxides and nitrides, a site's thermodynamic level in HSE06 moved by 0.05 eV in VASP at the same structures (root mean square), by 0.2 in a cell four times as large, and by 0.2 with 60% more starts, which moved a mean of six sites by 0.1. Most hardly moved, and a few by 1 eV or more. Those starts moved HSE06's vertical levels by 0.4 eV, and formation energies in both HSE06 and r²SCAN by 0.2, apart from two sites in Si₃N₄. Where we compared them, HSE06's gaps of such cells lay from about 1.5 eV under measured ones (SiO₂ and AlN) to about 1 over (Nb₂O₅), so whether a level near an edge is in a real film's gap isn't settled.", "check_against_measurements": "In HSE06, eleven vertical levels in amorphous oxides were 0.9 eV from measured absorption, photoemission and detrapping energies (root mean square), which misses our bar of 0.6, though an absorption also has the attraction that these leave out. The error in a change was 1.2 eV, against 2.1 for predicting none. HSE06's thermodynamic levels in two silicate glasses failed against redox potentials in melts: under 80% of pairs were in order, and changes were worse than predicting none. A melt compensates each charge and these cells don't, and the errors follow the defect's charge, by about 1 eV for each unit.", "warnings": [], "definitions": "A level is the Fermi level at which two relaxed charges are equal in energy, whatever barrier lies between them. A vertical level keeps the atoms of its first charge, and has no attraction between electron and hole. Each method's edges are its own highest filled and lowest empty levels of the same cell with nothing added. They can be tail states, and they and the film's own traps can lie on the miscoordinated atoms that a fast quench leaves. U is the level at which a charge gains an electron less that at which it loses one. It is given only at sites where every carrier is on or beside the defect, and the spin on the Al changes in both steps with no bond between anions made or broken, so its mean needn't be the difference of the mean levels. A carrier counts as spread if under about half of it lies in a sphere of 15 atoms' volume. So small a cell can't hold a shallow, hydrogen-like state. A state with no unpaired electron is spin-restricted. Each method has its own state of each charge, which is the lowest that it found, except that one with a spread carrier has to be 0.7 eV lower to count, and one with a carrier trapped elsewhere 0.5 eV. Charges that weren't tried can be lower, as the film itself can trap further carriers. A bond is any contact within 0.45 Å of the covalent radii's sum that no third atom bridges at over 80°. Formation energies have the Fermi level at the method's own valence edge, and exchange atoms with fcc Al. They leave out what the glass itself gained, where undoing the defect shows a gain. If the Al held all the change, its formal valence would be the charge.", "charges_tried": ["+3", "+2", "+1"], "sites": 6, "levels": [{"charges": "+3/+2", "above_valence_edge_in_hse06_ev": {"mean": 4.32, "standard_deviation": 0.2, "sites": 6}, "below_conduction_edge_in_hse06_ev": {"mean": 0.89, "standard_deviation": 0.15, "sites": 6}, "above_valence_edge_by_site_in_hse06_ev": [4.27, 4.31, 4.36, 3.97, 4.51, 4.51], "above_valence_edge_where_all_carriers_are_on_or_beside_the_defect_in_hse06_ev": {"mean": 4.33, "standard_deviation": 0.31, "sites": 3}, "above_valence_edge_in_r2scan_ev": {"mean": 3.47, "standard_deviation": 0.22, "sites": 6}, "notes_on_hse06": ["At 3 of the 6 sites a carrier lies mainly on the film's atoms beyond the defect's first neighbours at charge +2, in a trap that the film has anyway or that the defect made."]}, {"charges": "+2/+1", "above_valence_edge_in_hse06_ev": {"mean": 3.98, "standard_deviation": 0.37, "sites": 6}, "below_conduction_edge_in_hse06_ev": {"mean": 1.22, "standard_deviation": 0.38, "sites": 6}, "above_valence_edge_by_site_in_hse06_ev": [4.08, 4.33, 4.19, 3.93, 3.28, 4.1], "above_valence_edge_where_all_carriers_are_on_or_beside_the_defect_in_hse06_ev": {"mean": 3.77, "standard_deviation": 0.43, "sites": 3}, "above_valence_edge_in_r2scan_ev": {"mean": 3.25, "standard_deviation": 0.37, "sites": 6}, "notes_on_hse06": ["At 2 of the 6 sites a carrier lies mainly on the film's atoms beyond the defect's first neighbours at charge +2, in a trap that the film has anyway or that the defect made.", "At 1 of the 6 sites a carrier lies mainly on the film's atoms beyond the defect's first neighbours at charge +2 and +1, in a trap that the film has anyway or that the defect made."]}, {"charges": "+3/+1", "above_valence_edge_in_hse06_ev": {"mean": 4.15, "standard_deviation": 0.19, "sites": 6}, "below_conduction_edge_in_hse06_ev": {"mean": 1.06, "standard_deviation": 0.17, "sites": 6}, "above_valence_edge_by_site_in_hse06_ev": [4.17, 4.32, 4.28, 3.95, 3.89, 4.3], "above_valence_edge_where_all_carriers_are_on_or_beside_the_defect_in_hse06_ev": {"mean": 4.15, "standard_deviation": 0.21, "sites": 5}, "above_valence_edge_in_r2scan_ev": {"mean": 3.36, "standard_deviation": 0.16, "sites": 6}, "notes_on_hse06": ["At 1 of the 6 sites a carrier lies mainly on the film's atoms beyond the defect's first neighbours at charge +1, in a trap that the film has anyway or that the defect made."]}], "vertical_levels": [{"from_charge": "+2", "to_charge": "+3", "above_valence_edge_in_hse06_ev": {"mean": 2.11, "standard_deviation": 0.57, "sites": 2}, "below_conduction_edge_in_hse06_ev": {"mean": 3.14, "standard_deviation": 0.58, "sites": 2}, "above_valence_edge_by_site_in_hse06_ev": [null, null, null, null, 1.7, 2.51], "notes_on_hse06": ["At 4 of the 6 sites there is no value, as a carrier lay away from the defect, the orbital nearest the gap wasn't the defect's, the changed state wasn't found on it, or a calculation failed. The mean leaves such sites out."]}, {"from_charge": "+2", "to_charge": "+1", "above_valence_edge_in_hse06_ev": {"mean": 4.46, "sites": 1}, "below_conduction_edge_in_hse06_ev": {"mean": 0.8, "sites": 1}, "above_valence_edge_by_site_in_hse06_ev": [null, null, null, null, 4.46, null], "notes_on_hse06": ["At 5 of the 6 sites there is no value, as a carrier lay away from the defect, the orbital nearest the gap wasn't the defect's, the changed state wasn't found on it, or a calculation failed. The mean leaves such sites out."]}, {"from_charge": "+1", "to_charge": "+2", "above_valence_edge_in_hse06_ev": {"mean": 2.66, "standard_deviation": 0.68, "sites": 5}, "below_conduction_edge_in_hse06_ev": {"mean": 2.54, "standard_deviation": 0.67, "sites": 5}, "above_valence_edge_by_site_in_hse06_ev": [null, 3.6, 1.97, 2.91, 2.01, 2.78], "notes_on_hse06": ["At 1 of the 6 sites there is no value, as a carrier lay away from the defect, the orbital nearest the gap wasn't the defect's, the changed state wasn't found on it, or a calculation failed. The mean leaves such sites out."]}], "u_by_charge_in_hse06_ev": {"+2": {"mean": -0.56, "standard_deviation": 0.61, "sites": 3}}, "states_in_hse06": [{"charge": "+3", "sites_where_it_is_the_lowest_of_the_charges_tried_somewhere_in_the_gap": 6, "sites_by_unpaired_electrons": {"0": 6}, "bonds_of_the_added_Al": {"O": {"mean_number": 4.5, "mean_length_angstrom": 1.83}}, "formation_energy_in_r2scan_ev": {"mean": -9.06, "standard_deviation": 0.31, "sites": 6}}, {"charge": "+2", "sites_by_where_its_carriers_lie": {"some trapped elsewhere in the film": 3, "on or beside the defect": 3}, "sites_where_it_is_the_lowest_of_the_charges_tried_somewhere_in_the_gap": 1, "sites_by_unpaired_electrons": {"1": 6}, "sites_by_element_with_most_spin": {"Zr": 4, "Al": 2}, "the_guests_spin_and_bonds_are_of": "the 3 of these sites with no carrier elsewhere", "spin_on_the_added_Al_where_the_state_has_unpaired_electrons": {"mean": 0.35, "standard_deviation": 0.17, "sites": 3}, "bonds_of_the_added_Al": {"O": {"mean_number": 3.7, "mean_length_angstrom": 1.84}, "Zr": {"mean_number": 0.3, "mean_length_angstrom": 3.32}}, "formation_energy_in_r2scan_ev": {"mean": -5.59, "standard_deviation": 0.39, "sites": 6}}, {"charge": "+1", "sites_by_where_its_carriers_lie": {"on or beside the defect": 5, "some trapped elsewhere in the film": 1}, "sites_where_it_is_the_lowest_of_the_charges_tried_somewhere_in_the_gap": 6, "sites_by_unpaired_electrons": {"0": 6}, "the_guests_spin_and_bonds_are_of": "the 5 of these sites with no carrier elsewhere", "bonds_of_the_added_Al": {"O": {"mean_number": 3.4, "mean_length_angstrom": 1.84}, "Zr": {"mean_number": 0.6, "mean_length_angstrom": 2.99}}, "formation_energy_in_r2scan_ev": {"mean": -2.34, "standard_deviation": 0.21, "sites": 6}}], "film": {"cells": 6, "atoms_in_a_cell": {"O": 72, "Zr": 36}, "atoms_of_all_its_cells_by_number_of_bonds_in_r2scan": {"O": {"2": 12, "3": 262, "4": 156, "5": 2}, "Zr": {"5": 6, "6": 79, "7": 109, "8": 21, "9": 1}}, "density_in_r2scan_rvv10_g_per_cm3": 5.51, "static_dielectric_constant_in_r2scan": 21.55, "electronic_dielectric_constant_in_r2scan": 4.72, "gap_in_hse06_ev": 5.21, "gap_in_r2scan_ev": 4.05, "cells_found_to_trap_one_hole_stably_with_nothing_added_in_hse06": "6 of 6", "level_of_that_hole_above_valence_edge_in_hse06_ev": {"mean": 0.97, "standard_deviation": 0.06, "sites": 6}, "cells_found_to_trap_one_electron_stably_with_nothing_added_in_hse06": "6 of 6", "level_of_that_electron_above_valence_edge_in_hse06_ev": {"mean": 4.61, "standard_deviation": 0.12, "sites": 6}}, "run_times": ["a batch of r²SCAN relaxations in our DFT code, 113 runs (108 to 109 atoms): 10 to 766 s each on 16 vCPUs (AMD EPYC, Intel Xeon).", "a batch of HSE06 relaxations in our DFT code, 34 runs (108 to 109 atoms): 42 to 614 s each on 16 vCPUs (AMD EPYC).", "a batch of HSE06 single points in our DFT code, 5 runs (109 atoms): 75 to 142 s each on 16 vCPUs (AMD EPYC)."]}